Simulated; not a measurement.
{"formula": "Sr5SnS6", "space_group": "C2/m", "property": "band gap", "method": {"name": "HSE06, without phonons or spin–orbit coupling, but for the values that name the coupling", "program": "dft", "known_error": "In our tests on 150 semiconductors to which it gave 1 to 4 eV, HSE06 missed the measured gap by 0.3 eV on average, and was up to about 1 eV too narrow in ionic ones."}, "notes": ["The change that spin–orbit coupling makes to the gap is from HSE06 made self-consistent with it.", "Coordinates of k are in the reciprocal axes of the conventional cell."], "structure": {"cell": {"a": 7.336, "b": 12.705, "c": 7.334, "beta": 109.46}, "sites": [["Sr", "2a", 0, 0, 0], ["Sr", "4g", 0, 0.3346, 0], ["Sr", "4h", 0, 0.1669, 0.5], ["Sn", "2d", 0, 0.5, 0.5], ["S", "4i", 0.2512, 0, 0.7485], ["S", "8j", 0.2488, 0.3342, 0.7492]], "relaxed_in": "r²SCAN+rVV10", "starting_structure": "a calculated one from the Alexandria database"}, "values": {"band_gap_eV": 2.79, "gap_type": "indirect", "valence_top_at": "zone-boundary point k = (0, 0, 0.5)", "conduction_bottom_at": "zone-boundary point k = (0, 1, 0)", "least_direct_gap_eV": 3.07, "least_direct_gap_at": "zone-boundary point k = (0, 1, 0)", "band_gap_with_spin_orbit_eV": 2.78, "least_direct_gap_with_spin_orbit_eV": 3.06}, "ground_state": {"method": "r²SCAN+rVV10", "program": "dft", "energy_above_hull_meV_per_atom": 31, "band_gap_eV": 2.3, "band_gap_with_spin_orbit_eV": 2.3, "magnetic_order": "none"}, "run_times": {"this_property": ["HSE06 single point with band energies, 2 runs (12 atoms): 12 s (18 k-points, bands at 1 k-point) and 22 s (3×3×3 k-mesh, bands at 7 k-points) on 16 vCPUs (AMD EPYC).", "HSE06+SOC single point with band energies (12 atoms, 18 k-points, bands at 1 k-point): 4.3 min on 16 vCPUs (Intel Xeon).", "Together these used 78 vCPU-minutes."]}}